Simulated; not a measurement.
{"material": "amorphous SiO₂/largely crystalline HfO₂ with an oxide layer of 75% W and 25% Lu", "family": "dipole layers between amorphous silica and largely crystalline hafnia", "design": {"dopant": "Lu", "codopant": "W", "share": 75}, "added_cations_1e14_per_cm2": {"Lu": 1.81, "W": 5.44}, "method": "Learned potentials made this structure. NEP89 quenched the two films, and PET-MAD relaxed them, and then, with every mass set to 25 u, melted the middle of the stack at 5000 K, held it at 3200 K for 4.5 ps, cooled it to 1400 K in 9 ps and then to 100 K, and relaxed it. r²SCAN at 500 eV (PAW, Γ point, dipole correction) then relaxed it for up to 12 steps, towards 0.12 eV/Å. Atoms tagged 0 stayed where the potentials put them, and those tagged 2 moved as one body. The undoped stacks' and crystalline oxides' values were calculated beforehand in the DFT code, with the same PAW files. A threshold shift is the vacuum step of a blank, which is the same stack with a layer of HfO₂, less this stack's.", "check_against_measurements": "This method missed its check: for six elements, differences between mean shifts were 0.32 V off, where 0.25 was allowed and predicting no change gives 0.44. That supports a large change's direction, and not its size. The other quantities are unchecked. No measured shift was compared for Lu. No measured shift was compared for W.", "limits": "There is no silicon channel, gate metal or fixed charge, and the layer was put at the interface by hand. The potentials have no explicit long-range electrostatics. PET-MAD's energies favour large dipoles more than r²SCAN's do, so it probably exaggerates differences between layers. The slab's free faces can set its gap. The melt's height is fixed by an assumed volume for each oxide, which the added thickness mostly repeats.", "note": "This is one small glass. Its step scatters from glass to glass by 0.6 to 1.2 V, depending on the layer, so only the mean of many is a prediction. A state's shares are as the DFT code divides it among the atoms, and another division would give other shares.", "zero_of_the_shifts": "The blank only adds HfO₂ to HfO₂, which should shift nothing, yet its vacuum step lies 0.26 ± 0.05 V from that of the stack with no layer, for an unknown cause. So the zero of these shifts is unsure by about that much, and those from the blank were mostly more negative than the measured ones. This layer's mean shift is negative from the blank and positive from the stack with no layer, so the calculation doesn't show which way it moves a threshold.", "threshold_shift_of_all_cells_V": {"mean": -0.038, "standard_error": 0.074, "cells": 126, "mean_from_the_stack_with_no_layer": 0.243}, "r2SCAN": {"vacuum_step_hafnia_less_silica_eV": -2.066, "slab_gap_eV": 3.341, "highest_filled_state_shares": {"O": 0.89, "Si": 0.02, "Hf": 0.01, "W": 0.01, "Lu": 0.07}, "lowest_empty_state_shares": {"O": 0.39, "Si": 0.0, "Hf": 0.07, "W": 0.53, "Lu": 0.01}, "threshold_shift_V": 0.474, "largest_force_left_eV_per_angstrom": 0.101, "dopants": {"Lu": {"effective_coordination_number": 5.03, "oxygen_bond_angstrom": 2.196, "share_of_its_oxygens_on_Si": 0.22, "share_of_its_oxygens_on_Hf": 0.56}, "W": {"effective_coordination_number": 4.53, "oxygen_bond_angstrom": 1.839, "share_of_its_oxygens_on_Si": 0.21, "share_of_its_oxygens_on_Hf": 0.59}}, "Si_O_Si_bridges": 44, "oxygens_on_one_Si": 8, "O_O_bonds": 0}, "structure_from_the_learned_potentials": {"cell_angstrom": [10.5, 10.5, 30.0], "elements": "O O O Si O Si O Si O O O Si Si O Si O Si O O Si O O O Si Si O O O Si Si O Si O Si O Si O Si O Si O O Si O Si O O O O Si O O O O O O O O O O Si O Si O Si O O O O O Si O O O O O Hf O Hf Hf Hf Hf O O O O Hf O O Hf O O Hf O O Hf O O Hf O O O Hf O O O O Hf O Hf Hf O O O Hf O Hf O Hf O Hf O O Hf O O O O O O O O O O Hf Hf O Hf O Hf O O Hf O O O O W O W O O O O Lu O O Lu O W O O O O O O O W O O W O W", "tags": "00010110010111000001011011011100011010101001101101001010110000110101000111112111221121212222221222112111212122122211121211122221211211212212211211111111111111111111111111111", "positions_angstrom": [[5.747, 2.725, 7.535], [1.735, 3.892, 5.566], [0.318, 4.396, 7.713], [6.189, 3.19, 9.02], [6.294, 5.914, 7.395], [5.669, 4.358, 13.721], [1.442, 3.696, 9.909], [0.259, 4.372, 6.085], [9.318, 0.576, 5.305], [9.149, 5.157, 13.058], [5.131, 6.697, 5.299], [9.834, 8.55, 11.175], [0.627, 4.934, 9.217], [0.512, 2.053, 11.867], [8.843, 1.992, 5.965], [10.344, 5.91, 5.682], [7.461, 5.685, 8.497], [9.013, 8.357, 5.944], [1.593, 8.544, 7.669], [6.765, 8.832, 10.87], [6.5, 4.325, 5.344], [5.709, 8.83, 9.636], [9.969, 9.994, 11.96], [5.953, 2.95, 5.946], [1.606, 7.932, 9.162], [6.107, 8.1, 12.191], [3.918, 0.04, 8.531], [9.909, 5.268, 10.296], [10.161, 5.612, 11.926], [4.267, 8.953, 8.896], [9.634, 3.344, 5.475], [9.035, 6.769, 6.146], [1.346, 0.962, 8.337], [1.438, 3.34, 11.497], [3.568, 6.23, 18.958], [6.416, 5.857, 5.766], [0.362, 8.598, 9.929], [2.049, 9.017, 6.186], [6.524, 1.988, 10.028], [10.226, 0.905, 8.368], [6.804, 6.185, 9.952], [4.352, 7.884, 7.638], [3.193, 3.701, 6.294], [1.49, 6.313, 9.11], [5.65, 5.326, 10.806], [0.735, 9.336, 5.329], [3.029, 8.398, 9.804], [4.492, 6.321, 11.377], [9.304, 1.963, 7.534], [6.945, 1.404, 11.477], [8.743, 6.346, 7.719], [9.842, 10.011, 7.641], [1.039, 4.735, 12.233], [4.4, 3.028, 5.381], [8.298, 8.335, 10.636], [3.531, 5.275, 6.775], [5.114, 4.184, 9.757], [6.378, 0.462, 19.565], [7.236, 1.981, 5.63], [2.794, 10.474, 6.294], [9.833, 9.723, 6.041], [7.792, 6.409, 5.191], [9.807, 1.054, 11.468], [8.443, 1.782, 11.969], [3.943, 6.858, 6.402], [9.704, 0.982, 9.863], [7.516, 4.09, 8.814], [10.289, 7.251, 12.04], [2.828, 7.73, 5.588], [3.059, 2.506, 7.416], [2.815, 0.906, 7.646], [6.938, 10.328, 11.356], [2.251, 7.837, 21.135], [0.646, 10.058, 20.074], [4.242, 3.503, 19.135], [5.187, 1.561, 16.524], [0.464, 5.648, 24.378], [6.181, 4.56, 12.149], [7.553, 2.351, 20.489], [0.445, 8.011, 20.343], [2.215, 8.312, 23.274], [7.462, 5.648, 24.378], [3.266, 0.661, 14.202], [3.524, 1.332, 18.5], [7.464, 6.9, 22.795], [5.749, 8.494, 21.231], [9.213, 8.311, 23.277], [7.818, 4.461, 20.0], [7.461, 4.176, 22.991], [5.71, 3.061, 23.281], [0.462, 9.427, 22.991], [9.211, 4.5, 24.806], [7.464, 0.396, 24.384], [7.461, 1.65, 22.803], [1.355, 8.113, 18.492], [0.463, 0.395, 24.385], [5.718, 9.749, 24.806], [2.213, 4.498, 24.808], [7.406, 9.592, 20.638], [9.347, 2.926, 21.246], [7.466, 9.429, 22.987], [5.703, 2.769, 21.163], [5.999, 4.593, 18.791], [3.114, 0.122, 20.586], [5.708, 1.692, 24.757], [2.908, 2.857, 11.969], [2.211, 6.94, 24.746], [6.689, 0.813, 17.6], [5.713, 6.943, 24.748], [3.962, 5.648, 24.377], [3.813, 1.927, 20.574], [3.959, 4.175, 22.988], [9.211, 9.747, 24.809], [9.214, 1.69, 24.757], [2.408, 10.097, 18.799], [7.725, 6.965, 15.577], [2.906, 9.257, 14.769], [2.21, 1.688, 24.759], [0.593, 7.562, 16.673], [5.71, 4.502, 24.803], [4.188, 7.297, 20.627], [2.04, 2.676, 21.062], [5.793, 5.982, 20.312], [2.211, 3.058, 23.283], [0.462, 6.9, 22.793], [3.963, 6.901, 22.793], [2.215, 9.746, 24.804], [9.229, 8.315, 17.304], [9.215, 6.941, 24.75], [9.026, 8.305, 21.189], [8.634, 0.813, 17.112], [0.463, 1.648, 22.801], [8.75, 0.622, 20.523], [10.391, 2.619, 18.859], [9.211, 3.06, 23.282], [0.238, 1.576, 20.594], [3.96, 1.649, 22.801], [5.716, 8.312, 23.274], [7.429, 8.118, 19.271], [3.965, 0.395, 24.384], [3.967, 9.428, 22.99], [5.073, 4.288, 16.989], [7.865, 6.488, 20.474], [0.463, 4.175, 22.991], [5.914, 1.809, 12.661], [7.565, 5.942, 18.069], [2.492, 3.055, 16.573], [4.023, 2.804, 17.299], [1.066, 8.653, 15.12], [7.54, 7.724, 17.149], [5.414, 7.103, 17.103], [4.894, 5.86, 13.974], [0.141, 1.392, 15.227], [1.017, 0.592, 17.628], [8.73, 4.968, 15.041], [6.968, 2.723, 18.498], [9.84, 6.317, 19.791], [9.552, 4.601, 18.386], [4.792, 8.452, 14.533], [10.216, 1.679, 16.852], [2.926, 8.018, 12.99], [4.007, 8.658, 19.086], [4.484, 3.288, 13.948], [10.179, 5.846, 16.633], [2.553, 6.719, 16.434], [6.706, 9.351, 16.99], [4.007, 0.464, 11.632], [3.76, 7.436, 17.572], [3.254, 9.209, 16.829], [9.449, 3.392, 16.548], [4.608, 7.379, 13.024], [6.873, 4.197, 14.731], [4.021, 1.673, 12.863]]}, "structure_after_r2SCAN": {"cell_angstrom": [10.5, 10.5, 30.0], "elements": "O O O Si O Si O Si O O O Si Si O Si O Si O O Si O O O Si Si O O O Si Si O Si O Si O Si O Si O Si O O Si O Si O O O O Si O O O O O O O O O O Si O Si O Si O O O O O Si O O O O O Hf O Hf Hf Hf Hf O O O O Hf O O Hf O O Hf O O Hf O O Hf O O O Hf O O O O Hf O Hf Hf O O O Hf O Hf O Hf O Hf O O Hf O O O O O O O O O O Hf Hf O Hf O Hf O O Hf O O O O W O W O O O O Lu O O Lu O W O O O O O O O W O O W O W", "tags": "00010110010111000001011011011100011010101001101101001010110000110101000111112111221121212222221222112111212122122211121211122221211211212212211211111111111111111111111111111", "positions_angstrom": [[5.747, 2.725, 7.535], [1.735, 3.892, 5.566], [0.318, 4.396, 7.713], [6.188, 3.196, 9.011], [6.294, 5.914, 7.395], [5.612, 4.475, 13.674], [1.413, 3.753, 9.896], [0.259, 4.372, 6.085], [9.318, 0.576, 5.305], [8.935, 5.184, 12.767], [5.131, 6.697, 5.299], [9.844, 8.614, 11.147], [0.641, 4.99, 9.173], [0.524, 2.1, 11.843], [8.843, 1.992, 5.965], [10.344, 5.91, 5.682], [7.461, 5.685, 8.497], [9.013, 8.357, 5.944], [1.593, 8.544, 7.669], [6.787, 8.882, 10.817], [6.5, 4.325, 5.344], [5.744, 8.884, 9.58], [9.985, 10.038, 11.958], [5.953, 2.95, 5.946], [1.64, 7.961, 9.166], [6.135, 8.056, 12.078], [3.918, 0.04, 8.531], [9.885, 5.368, 10.176], [10.076, 5.679, 11.796], [4.285, 8.967, 8.872], [9.634, 3.344, 5.475], [9.035, 6.769, 6.146], [1.346, 0.962, 8.337], [1.392, 3.424, 11.478], [3.582, 6.391, 18.539], [6.416, 5.857, 5.766], [0.404, 8.635, 9.936], [2.049, 9.017, 6.186], [6.529, 1.998, 10.023], [10.226, 0.905, 8.368], [6.804, 6.201, 9.935], [4.352, 7.884, 7.638], [3.193, 3.701, 6.294], [1.536, 6.343, 9.096], [5.615, 5.356, 10.737], [0.735, 9.336, 5.329], [3.062, 8.424, 9.805], [4.436, 6.355, 11.244], [9.304, 1.963, 7.534], [6.939, 1.432, 11.481], [8.743, 6.346, 7.719], [9.842, 10.011, 7.641], [0.922, 4.801, 12.206], [4.4, 3.028, 5.381], [8.325, 8.436, 10.559], [3.531, 5.275, 6.775], [5.099, 4.192, 9.713], [6.408, 0.66, 19.111], [7.236, 1.981, 5.63], [2.794, 10.474, 6.294], [9.833, 9.723, 6.041], [7.792, 6.409, 5.191], [9.816, 1.095, 11.464], [8.441, 1.797, 11.973], [3.943, 6.858, 6.402], [9.7, 0.994, 9.863], [7.516, 4.09, 8.814], [10.236, 7.299, 12.018], [2.828, 7.73, 5.588], [3.059, 2.506, 7.416], [2.815, 0.906, 7.646], [6.885, 10.352, 11.402], [2.283, 8.042, 20.708], [0.684, 10.23, 19.67], [4.247, 3.666, 18.704], [5.154, 1.75, 16.125], [0.485, 5.834, 23.935], [6.098, 4.61, 12.102], [7.575, 2.536, 20.036], [0.46, 8.187, 19.946], [2.236, 8.499, 22.831], [7.484, 5.835, 23.935], [3.17, 0.824, 14.041], [3.468, 1.534, 18.072], [7.485, 7.087, 22.352], [5.769, 8.673, 20.789], [9.234, 8.498, 22.834], [7.832, 4.639, 19.564], [7.482, 4.363, 22.548], [5.731, 3.248, 22.838], [0.483, 9.614, 22.548], [9.232, 4.687, 24.363], [7.485, 0.583, 23.941], [7.482, 1.837, 22.36], [1.361, 8.259, 18.113], [0.484, 0.582, 23.942], [5.738, 9.936, 24.363], [2.234, 4.685, 24.365], [7.418, 9.782, 20.19], [9.371, 3.117, 20.802], [7.487, 9.616, 22.544], [5.736, 2.96, 20.714], [5.989, 4.764, 18.359], [3.183, 0.287, 20.152], [5.729, 1.879, 24.314], [2.899, 3.053, 11.928], [2.232, 7.127, 24.303], [6.694, 1.013, 17.144], [5.734, 7.13, 24.305], [3.983, 5.835, 23.934], [3.836, 2.105, 20.129], [3.98, 4.362, 22.545], [9.232, 9.934, 24.366], [9.235, 1.877, 24.314], [2.431, 10.259, 18.382], [7.729, 7.167, 15.161], [2.813, 9.385, 14.416], [2.231, 1.875, 24.316], [0.562, 7.727, 16.318], [5.731, 4.689, 24.36], [4.204, 7.477, 20.192], [2.067, 2.842, 20.632], [5.808, 6.158, 19.886], [2.232, 3.245, 22.84], [0.484, 7.086, 22.35], [3.984, 7.088, 22.35], [2.236, 9.933, 24.361], [9.221, 8.502, 16.91], [9.236, 7.128, 24.307], [9.028, 8.497, 20.746], [8.65, 0.983, 16.735], [0.484, 1.835, 22.358], [8.775, 0.799, 20.101], [10.443, 2.754, 18.441], [9.232, 3.247, 22.839], [0.256, 1.739, 20.171], [3.981, 1.836, 22.358], [5.737, 8.499, 22.831], [7.422, 8.313, 18.828], [3.986, 0.582, 23.941], [3.988, 9.615, 22.547], [4.964, 4.516, 16.594], [7.86, 6.673, 20.025], [0.484, 4.362, 22.548], [5.9, 1.89, 12.644], [7.557, 6.13, 17.649], [2.396, 3.229, 16.192], [3.964, 2.994, 16.856], [0.973, 8.839, 14.782], [7.527, 7.923, 16.734], [5.428, 7.291, 16.683], [4.837, 5.973, 13.896], [0.08, 1.512, 14.788], [1.02, 0.708, 17.189], [8.705, 5.123, 14.782], [6.98, 2.925, 18.045], [9.846, 6.5, 19.38], [9.599, 4.745, 18.031], [4.736, 8.639, 14.26], [10.244, 1.818, 16.43], [2.874, 8.056, 12.757], [4.032, 8.813, 18.652], [4.437, 3.398, 13.931], [10.188, 6.002, 16.292], [2.552, 6.91, 15.994], [6.712, 9.556, 16.553], [3.972, 0.656, 11.49], [3.762, 7.592, 17.146], [3.221, 9.366, 16.455], [9.5, 3.542, 16.182], [4.568, 7.436, 12.857], [6.833, 4.324, 14.665], [4.002, 1.824, 12.757]]}, "run_times": ["melt and quench of 2 cells with the learned potential PET-MAD, 64 runs (173 atoms): 2,756 to 6,761 s each on 4 vCPUs (AMD EPYC, Intel Xeon).", "r²SCAN relaxation, 127 runs (173 atoms): 136 to 1,190 s each on 16 vCPUs (AMD EPYC, Intel Xeon).", "HSE06 single point, 4 runs (173 atoms): 491 to 932 s each on 16 vCPUs (AMD EPYC, Intel Xeon)."]}